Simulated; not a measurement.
{"formula": "ZnV2O6", "space_group": "C2/m", "property": "point defect", "of": {"defect": "interstitial Zn"}, "method": {"name": "r²SCAN supercell at one k-point, searched from several starting structures in PBEsol, corrected for its size, and set against HSE06's band edges, with the energies of the states that are stable or nearly so from a larger supercell of 144 atoms", "program": "VASP 6.6.1, with our DFT code for the band edges and the permittivity, and pydefect 0.10.1 for the correction", "known_error": "This sort of defect wasn't checked systematically, but donors' levels deeper than 0.1 eV were 0.4 eV from measured ones on average, and anion vacancies' 0.6 eV; formation energies were 0.5 eV off for Schottky and Frenkel pairs, nearly all in halides, and a like calculation of neutral oxygen vacancies was 0.8 eV off; those tests had no larger supercell."}, "notes": ["Charges from +2 to 0 were calculated, in a supercell of 72 atoms whose images lie 9.6 Å apart. There, at one mean-value k-point, away from Γ, VASP relaxed 16 defect structures with PBEsol, and then, with r²SCAN, the best at each charge that the defect held. A relaxation stops, often at its first step in the second functional, once it is predicted to gain under 4 meV more in the first or 8 meV in the second, and that gain is counted. One that runs out of steps may have up to 50 meV left. The size correction (after Kumagai and Oba) uses a static permittivity of 10 to 27 by axis.", "Each charge's spin was chosen in PBEsol, at a k-point that splits degenerate levels, so a higher one may be the true one. Only its likeliest places were calculated, so a lower one may have been missed. Only the nearest neighbours are listed, so longer bonds may be left out. In such a compound of V, HSE06's gap may be too wide as well as too narrow, and the levels' depths err with it. The edges' error also passes into the formation energies of charged states, and of those with a shallow or localised carrier.", "The remaining notes are on the crystal's structure and ground state.", "A measured crystal that otherwise matches it is reported with a distortion to a lower symmetry, which the calculated one lacks.", "In our tests on thirteen oxides of pentavalent V, the gap in r²SCAN was from 13% narrower than the measured one to 30% wider, and more often wider."], "caution": "Some of these results are doubtful; see the notes after them.", "values": {"host_band_gap_eV": 3.81, "stable_charges": [2, 1, 0], "further_charges_may_be_stable": true, "transition_levels": [{"charges": "+2/+1", "above_valence_band_eV": 2.51, "below_conduction_band_eV": 1.3}, {"charges": "+1/0", "above_valence_band_eV": null, "below_conduction_band_eV": null}], "formation_energy_with_fermi_level_at_valence_band_top_eV": {"+2": -3.12, "+1": -0.61, "0": null}, "formation_energy_with_fermi_level_in_mid_gap_eV": 0.69, "growth_for_these_energies": {"favours_the_defect": "most", "chemical_potentials_from_elements_at_0_K_eV": {"Zn": -2.31}, "in_equilibrium_with": ["solid Zn₂V₂O₇ from the Materials Project", "solid V₆O₁₃ from the Materials Project"]}, "opposite_growth": {"chemical_potentials_from_elements_at_0_K_eV": {"Zn": -2.58}, "in_equilibrium_with": ["O₂ gas at 1000 K and 1 bar", "solid V₂O₅ from our own calculations"], "adds_to_formation_energy_eV": 0.28}, "unpaired_electrons": {"+2": 0, "+1": 1}, "capture_of_a_carrier": {"charge_before": 1, "captures": "hole", "zero_phonon_line_eV": 2.51, "relaxation_energy_eV": 0.47, "mean_phonon_energy_meV": 84, "huang_rhys_factor": 5.6, "classical_barrier_to_nonradiative_capture_eV": 2.22, "emission_peak_if_radiative_eV": 2.04, "emission_width_at_300_K_eV": 0.49}}, "structure": {"cell": {"a": 9.265, "b": 3.478, "c": 6.632, "beta": 110.34}, "sites": [["Zn", "2a", 0, 0, 0], ["V", "4i", 0.1958, 0, 0.6607], ["O", "4i", 0.0379, 0, 0.7276], ["O", "4i", 0.3059, 0, 0.4325], ["O", "4i", 0.3458, 0, 0.8888]], "relaxed_in": "r²SCAN", "starting_structure": "a calculated one from the Materials Project"}, "ground_state": {"method": "r²SCAN", "program": "our DFT code", "energy_above_hull_meV_per_atom": 4, "magnetic_order": "none"}, "repeats": [{"of": "the study of a defect", "report": ["Where the record gives no value, any figure that this repeat has for it isn't a value either.", "With r²SCAN, our DFT code recomputed the charge states that are stable or nearly so, on VASP's structures, with its own PAW files and elemental energies. The conditions of growth, the permittivity and HSE06's shift of the band edges weren't recomputed. Our DFT code's orbitals weren't examined, so VASP's runs decide which states count, and which of them move with a band edge. The larger supercell wasn't repeated, so our DFT code's energies are the first one's, with the changes that VASP found in the larger. VASP's values are in brackets. Counting from the valence-band top, it has (+2/+1) at 2.60 eV (2.51 eV); (+1/0) not settled (not settled). The defect's formation energy in mid-gap is 0.65 eV (0.69 eV), and its cost there from its element is −1.65 eV (−1.61 eV), and its emission peaks at 2.07 eV (2.04 eV). The band is 0.51 eV wide (0.49 eV) at 300 K, but that keeps the phonons' energy from VASP's forces. The light is that of the transition that was picked from VASP's levels, and its relaxation is 0.52 eV (0.47 eV).", "The repeat doesn't remove any doubt that the notes give."], "run_times": {"this_calculation": ["Our DFT code, r²SCAN single point, 4 runs (1 k-point): from 20 s (73 atoms, charged cell) to 36 s (73 atoms, spin-polarised, charged cell) on 4 vCPUs (AMD EPYC), summing to 1.7 min.", "pydefect, finite-size charge corrections, 3 runs: 2 to 3 s each on 4 vCPUs (AMD EPYC), summing to 8 s.", "Our DFT code, r²SCAN single point with band energies (9 atoms, 240 k-points, bands at 26 k-points): 12 s on 4 vCPUs (AMD EPYC).", "Together these used 8.1 vCPU-minutes."]}}], "notes_on_the_results": {"notes": ["Aligned by the mean electrostatic potential, HSE06's valence-band top lies 0.71 eV below r²SCAN's, and its conduction-band bottom 0.53 eV above r²SCAN's, whose gap is 2.58 eV with the supercell's settings. Unless it is said below, a deep level stays put while those edges move, so its depth changes by that edge's shift.", "With r²SCAN, VASP also relaxed the states that are stable or nearly so in a larger supercell, of 144 atoms whose images lie 12.6 Å apart, and corrected them likewise. That changed their energies by −0.02 eV at +2 and −0.01 eV at +1. The results include those changes, while the structures, the relaxation that follows a capture and any other state's energy are the first cell's. Counting from the valence-band top, the first cell alone gave (+2/+1) at 2.50 eV; (+1/0) not settled.", "The level (+1/0) isn't given: a further electron may well be held like the one before it, but this method can't show how deeply. It isn't known whether the defect can turn negative.", "At a charge of +2, it has 5 O at 1.92 to 2.25 Å. At a charge of +1, with one unpaired electron and 73% of the atoms' spin on two V, it has 5 O at 1.91 to 2.26 Å.", "These energies put the crystal 4 meV per atom above its competing phases of other formulas, which is within the functional's error, so it is taken as level with them, which narrows the chemical potentials' range or fixes them. From its element at 0 K, whatever else that would form, it costs 2.31 eV less.", "At a charge of +1 the defect can capture a hole from the valence-band top, which frees 2.51 eV. The atoms then move, by 1.6 amu^½ Å in mass-weighted distance, and give 0.47 eV to phonons, so the emission peaks at 2.04 eV. Of that relaxation, 0.22 eV is the correction for the cell's size, mostly for the ions' polarisation beyond it. The motion and its forces are only those within the cell. By the forces that set off that motion, the phonons' mean energy is 84 meV, and so the Huang–Rhys factor is 5.6. That makes the band 0.47 eV wide at half its height in the cold, and 0.49 eV at 300 K. The two states' parabolas cross 2.2 eV up, which is the classical barrier to capture without light. Any error in HSE06's gap passes into these energies. Stiff modes rule the phonons' mean energy, so the Huang–Rhys factor is a lower bound. In our tests in GaN, this method's emission peaks were 0.15 to 0.9 eV too low.", "These further numbers aren't settled. By r²SCAN's own states, at +2, +1 and 0, (+1/0) lies 0.59 eV inside the conduction band. A carrier in a wide orbital is counted from its band edge there, and moves with it from r²SCAN to HSE06. The energy of so spread an electron depends on the cell. At its one k-point, the perfect crystal's lowest empty level lies 0.00 eV above the conduction-band bottom.", "These numbers aren't settled, and are only for information. With the Fermi level at the valence-band top, the formation energy came out at 3.11 eV or less at a charge of 0. A bound isn't a run's energy, but that of the next charge with a weakly bound carrier added.", "O₂ is taken as no richer than at 1000 K and 1 bar, and all else is at 0 K. With the Fermi level less than 1.56 eV above the valence-band top its energy is below zero, so it would form until it had pushed the Fermi level back."]}, "run_times": {"this_property": ["Our DFT code, r²SCAN single point (9 atoms, 108 k-points): 6 s on 4 vCPUs (AMD EPYC).", "Our DFT code, HSE06 single point with band energies (9 atoms, 108 k-points, bands at 6 k-points): 59 s on 16 vCPUs (AMD EPYC).", "Our DFT code, r²SCAN single point with band energies (9 atoms, 240 k-points, bands at 4 k-points): 9 s on 4 vCPUs (AMD EPYC).", "Our DFT code, r²SCAN DFPT Γ-point phonons, permittivity and Born charges with their ground state (9 atoms, 144 k-points, further k-points of its own for the field's response): 16 s on 16 vCPUs (AMD EPYC).", "pydefect, finite-size charge corrections, 15 runs: 2 to 5 s each on 4 vCPUs, summing to 41 s.", "Its runs, timed or not, include those on the perfect crystal, and any on an element, but not those behind its hull of competing phases."]}}